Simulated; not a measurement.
{"formula": "HfRh", "space_group": "Pm-3m", "property": "an error bar on a formation energy", "method": {"name": "BEEF-vdW's ensemble, starting from the crystal as relaxed in r²SCAN", "program": "VASP 6.6.1", "settings": {"compare": "elements"}, "run_in": "BEEF-vdW", "as_run": ["Energies in BEEF-vdW, by VASP. Each spread is one standard deviation over its ensemble of functionals, with the structures and densities held.", "The crystal was relaxed again in BEEF-vdW, without spin, as its ground state had no moments, and its volume grew by 2.3%."], "by_quantity": ["formation energy: BEEF-vdW, with its ensemble's spread"], "in_general": "The crystal, its elements and competing phases are relaxed in BEEF-vdW, a trained functional with an ensemble of variants (Wellendorff et al., 2012). Of our 124 nonmagnetic compounds, 65% had a measured enthalpy within one spread. BEEF-vdW's formation enthalpies were 0.18 eV per atom too shallow for insulators, 0.12 for carbides, nitrides and borides, and about right for intermetallics. The spread misses errors that all variants share, as in NiO. VASP gives the energies, their parts, forces and stresses, and ASE makes the ensemble's members from the parts. Our own scripts step the structures to their minima, take differences between phases, and work out the members' spread and shares."}, "notes": ["Energies in BEEF-vdW, by VASP. Each spread is one standard deviation over its ensemble of functionals, with the structures and densities held.", "It wasn't set against any competing phase."], "values": {"formation_energy_in_BEEF-vdW_in_eV_per_atom": -0.838, "spread_of_the_formation_energy_over_BEEF-vdW's_ensemble_in_eV_per_atom": 0.055}, "structure": {"cell": {"a": 3.254}, "sites": [["Hf", "1a", 0, 0, 0], ["Rh", "1b", 0.5, 0.5, 0.5]], "relaxed_in": "r²SCAN", "starting_structure": "a measured one from the Crystallography Open Database"}, "notes_on_the_results": {"notes": ["The crystal was relaxed again in BEEF-vdW, without spin, as its ground state had no moments, and its volume grew by 2.3%.", "Formation energy: −0.838 eV per atom, with a spread of 0.055, from hcp Hf (space group P6_3/mmc) and fcc Rh (space group Fm-3m)."], "on_the_method": {"uncertainty_of_the_calculation": {"formation energy": "0.05 eV per atom"}}}, "run_times": {"this_calculation": ["VASP, BEEF-vdW single point (2 atoms, 128 k-points, light settings): 10 s on 16 vCPUs (AMD EPYC).", "The learned potential PET-OMat, finite-difference Hessian to precondition DFT's relaxation, 2 runs (2 atoms): 7 s each on 4 vCPUs (AMD EPYC).", "VASP, BEEF-vdW relaxation, 2 runs (2 atoms, 3 steps): 69 s (1,372 k-points) and 75 s (3,456 k-points) on 16 vCPUs (AMD EPYC).", "VASP, BEEF-vdW single point with its error ensemble, 3 runs: from 20 s (2 atoms, 3,456 k-points) to 77 s (2 atoms, 3,179 k-points) on 16 vCPUs (AMD EPYC), summing to 2.1 min.", "Together these used 75 vCPU-minutes."]}}